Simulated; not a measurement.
{"formula": "Sc3Co2", "space_group": "C2/m", "property": "magnetic moments under pressure", "method": {"name": "r²SCAN, from cells of slightly less and more volume with the shape and atoms relaxed, at 0 K", "program": "dft", "known_error": "In our tests of r²SCAN on three strongly magnetic metals, the net moment's fall with pressure was within 12% of the measured one in two of them, but three times too small in YFe₂, and in 29 crystals whose d ln m/d ln V was 1 or more, another meta-GGA found no magnetic order in half, and typically differed by a factor of two in the rest."}, "notes": ["The remaining notes are on the crystal's structure and ground state.", "r²SCAN puts the magnetic metals Cr, Fe and Co too low in energy beside many of their compounds, so one that has been made can seem unstable, most of all where that element is among its competing phases.", "r²SCAN can give a metal moments that are too large, or that the real one lacks, and can choose the wrong order."], "values": {"log_moment_slope_with_log_volume": 2.44, "hydrostatic_bulk_modulus_GPa": 70.6}, "structure": {"cell": {"a": 13.387, "b": 3.32, "c": 8.797, "beta": 112.29}, "sites": [["Sc", "4i", 0.1009, 0, 0.1933], ["Sc", "4i", 0.36, 0, 0.108], ["Sc", "4i", 0.3642, 0, 0.4705], ["Co", "4i", 0.0265, 0, 0.6551], ["Co", "4i", 0.2467, 0, 0.7765]], "relaxed_in": "r²SCAN", "starting_structure": "a calculated one, made by putting other elements into a structure from the Materials Project or the Crystallography Open Database and relaxing it with the learned potential PET-OMat"}, "ground_state": {"method": "r²SCAN", "program": "dft", "energy_above_hull_meV_per_atom": 105, "magnetic_order": "antiferromagnetic"}, "notes_on_the_results": {"notes": ["With 2% less and more volume (steps of 0.02 in ln V), and the shape and atoms relaxed, in the same magnetic order, the pressure changes by +1.48 and −1.35 GPa, which is a bulk modulus of 70.6 GPa. Each 1% of volume changes a by 0.35%, b by 0.30% and c by 0.46%, and the angles too.", "The integral of the spin density's size, which is 0.72 μB per atom, changes by −4.96% when squeezed and by +4.81% when stretched, so d ln m/d ln V is 2.44."]}, "run_times": {"this_property": ["r²SCAN relaxation in a fixed cell, 7 runs (10 atoms, 480 k-points, spin-polarised): from 48 s (2 steps) to 3.5 min (3 steps) on 16 vCPUs, summing to 14 min."]}}